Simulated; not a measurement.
{"formula": "Cs3KAu2H6", "space_group": "P-3m1", "property": "refractive index and optical absorption", "method": {"name": "r²SCAN+rVV10 by independent particles, moved to HSE06's gap, without excitons, local fields, phonons or spin–orbit coupling", "program": "dft", "known_error": "In our tests on 54 crystals with direct gaps over 1.2 eV, it missed the refractive index measured below the gap by 3% on average, while Abbe numbers were about a quarter too high, and absorption near the edge was often only half the measured."}, "notes": ["If p, d or f levels of Au form a band edge, spin–orbit coupling mixes them, which can brighten a weak or forbidden transition, though not one that parity forbids, and can shrink the spread between polarisations.", "The onsets share the error of HSE06's gap. In our tests on 150 semiconductors to which it gave 1 to 4 eV, HSE06 missed the measured gap by 0.3 eV on average, and was up to about 1 eV too narrow in ionic ones.", "The remaining notes are on the crystal's structure and ground state.", "The gap in r²SCAN+rVV10 is typically 20 to 30% too narrow, by our tests."], "structure": {"cell": {"a": 6.666, "c": 7.346}, "sites": [["Cs", "1a", 0, 0, 0], ["Cs", "2d", "1/3", "2/3", 0.2592], ["K", "1b", 0, 0, 0.5], ["Au", "2d", "1/3", "2/3", 0.7293], ["H", "6i", 0.1847, 0.8153, 0.7256]], "relaxed_in": "r²SCAN+rVV10", "starting_structure": "a calculated one from the Alexandria database"}, "values": {"refractive_index_at_long_wavelengths": 1.91, "electronic_permittivity": 3.65, "refractive_index_at_589_nm": 2.0, "refractive_index_at_589_nm_by_polarisation": {"across c": 2.04, "along c": 1.92}, "birefringence_at_long_wavelengths": 0.096, "birefringence_at_589_nm": 0.124, "abbe_number": 12, "onset_of_direct_absorption_at_1_per_μm_eV": 3.2, "onset_above_band_gap_eV": 0.37, "onset_of_direct_absorption_at_10_per_μm_eV": 3.44, "direct_absorption_at_589_nm_per_μm": 0, "efficiency_of_an_ideal_solar_cell_0.5_μm_thick_by_direct_absorption_percent": 2.6}, "ground_state": {"method": "r²SCAN+rVV10", "program": "dft", "energy_above_hull_meV_per_atom": 51, "magnetic_order": "none"}, "notes_on_the_results": {"notes": ["Every transition is moved up by 0.65 eV, which makes the least direct gap 3.13 eV, as in HSE06. The band gap in HSE06 is 2.83 eV, and without phonons nothing is absorbed between the two.", "The transition across r²SCAN+rVV10's least direct gap, at L, is weak: its Kane energy 2|p|²/m is 0.14 eV, as a mean over polarisations (0.20 across c and 0.00 along c). The first transition at that point whose mean Kane energy is 1 eV or more lies 1.55 eV higher.", "Some polarisation reaches 1 per μm at 3.18 eV, and at 3.40 eV all of them do, a spread of 0.22 eV. By axis, it is first reached at 3.18 eV across c and 3.40 eV along c.", "Up to 10 eV, the mean ε₂, smoothed by 0.1 eV, has peaks of 1.9 at 3.7 eV, 5.4 at 5.7 eV, 5.1 at 6.1 eV and 2.3 at 8.5 eV.", "Sunlight (AM1.5G) offers 2.9 mA/cm² above the band gap of 2.83 eV, of which a film 500 nm thick on a mirror, with no reflection at its front, absorbs 1.1 by direct transitions. With only the radiative loss of a perfect absorber with that gap, a film's efficiency would be 2.6%."]}, "run_times": {"this_property": ["HSE06 single point with band energies (12 atoms, 36 k-points, bands at 7 k-points): 30 s on 16 vCPUs (Intel Xeon).", "r²SCAN+rVV10 single point with independent-particle optics (12 atoms, 72 k-points, 93 bands, k·p interpolation between the k-points): 59 s on 4 vCPUs (Intel Xeon).", "r²SCAN+rVV10 single point with independent-particle optics (12 atoms, 72 k-points, 1 k-point for the optics, 21 empty bands): 35 s on 4 vCPUs (Intel Xeon).", "Together these used 14 vCPU-minutes."]}}